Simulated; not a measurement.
{"formula": "Sr4N2HI", "space_group": "R-3m", "property": "relaxed structure and formation energy", "method": {"name": "r²SCAN", "program": "dft", "known_error": "On compounds other than oxides and halides in our tests, it missed measured formation enthalpies by 0.06 eV per atom and volumes by 1.6% on average. Its competing phases and elements may have used any of our builds. Put on one zero, their energies agreed within 0.13 meV per atom in nine of ten, but about one magnetic run in fifty ended in another state."}, "notes": ["A learned potential took the relaxation's first steps, and DFT finished it. No distortion of lower symmetry was looked for, except any that an order of spins or orbitals brings, so the crystal may be unstable against one.", "The values with spin–orbit coupling rest on a further run, with no atom moved. All the others leave it out.", "The hull is built from a list of measured and predicted phases of these elements, in the same method. Most of those were relaxed by a learned potential and then loosely by DFT, which in a few left the potential's cell as it was.", "A label such as Sr1 counts that element's sites, in the structure's order.", "Our list of phases has no other structure of this formula, so none was compared.", "The gap in r²SCAN is typically 20 to 30% too narrow, by our tests."], "structure": {"cell": {"a": 3.922, "c": 42.112}, "sites": [["Sr", "6c", 0, 0, 0.1051], ["Sr", "6c", 0, 0, 0.3752], ["N", "6c", 0, 0, 0.2598], ["H", "3a", 0, 0, 0], ["I", "3b", 0, 0, 0.5]], "relaxed_in": "r²SCAN", "before_relaxation": {"source": "a calculated one, made by putting other elements into a structure from the Materials Project or the Crystallography Open Database and relaxing it with the learned potential PET-OMat", "space_group": "R-3m", "cell": {"a": 3.937, "c": 42.474}, "sites": [["Sr", "6c", 0, 0, 0.1051], ["Sr", "6c", 0, 0, 0.3753], ["N", "6c", 0, 0, 0.2597], ["H", "3a", 0, 0, 0], ["I", "3b", 0, 0, 0.5]]}}, "values": {"formation_energy_eV_per_atom": -1.022, "energy_above_hull_meV_per_atom": 12, "cohesive_energy_eV_per_atom": 3.57, "band_gap_eV": 2.28, "gap_is_direct": true, "least_direct_gap_eV": 2.28, "density_g_per_cm3": 4.5, "volume_Å3_per_atom": 23.37, "magnetic_order": "none", "formation_energy_with_spin_orbit_eV_per_atom": -1.019, "band_gap_with_spin_orbit_eV": 2.27, "least_direct_gap_with_spin_orbit_eV": 2.27, "dimensions_of_bonding": 3, "is_polar": false, "nearest_neighbours_Å": {"Sr–N": 2.63, "Sr–H": 2.87, "Sr–I": 3.44}, "neighbours": {"Sr1": "3 N at 2.63 Å and 3 I at 3.44 Å [SrN₃I₃ octahedron, angles 69 to 97°]", "Sr2": "3 N at 2.63 Å and 3 H at 2.87 Å [SrN₃H₃ octahedron, uneven bonds, angles 86 to 96°]", "N": "6 Sr at 2.63 Å", "H": "6 Sr at 2.87 Å", "I": "6 Sr at 3.44 Å"}, "shortest_distances_of_other_pairs_Å": {"Sr–Sr": 3.5}, "lowest_mixture_of_other_formulas": [{"formula": "Sr2NH", "space_group": "R-3m", "share_of_atoms": 0.5, "formation_energy_eV_per_atom": -0.766, "structure_is_from": "the Materials Project"}, {"formula": "Sr2NI", "space_group": "R-3m", "share_of_atoms": 0.5, "formation_energy_eV_per_atom": -1.302, "structure_is_from": "the Materials Project"}], "energy_above_that_mixture_meV_per_atom": 12}, "notes_on_the_results": {"notes": ["Through its 3 N and 3 I, Sr1 shares edges with 12 Sr, and corners with 6 Sr (Sr–N/I–Sr 180°). Through its 3 N and 3 H, Sr2 shares edges with 12 Sr, and corners with 6 Sr (Sr–N/H–Sr 180°).", "The formation energy is relative to fcc Sr (ferromagnetic in r²SCAN, unlike the real metal; the moments lower that metal by about 8 meV per Sr atom), N₂ molecules, H₂ molecules and solid I₂.", "No moments survive from a start with parallel spins.", "The band gap is direct, at the zone-boundary point k = (0.5, 0, 0.5). The valence bands are as high at the zone-boundary point k = (0, 0.5, 1), to within 0.01 eV. Here k is in the reciprocal axes of the conventional cell."]}, "run_times": {"relaxation_and_ground_state": ["The learned potential PET-MAD, first guess at the structure, which DFT may not use (8 atoms): 10 s on 4 vCPUs (AMD EPYC).", "r²SCAN single point, 2 runs (8 atoms): 7 s (49 k-points) and 9 s (64 k-points, spin-polarised) on 4 vCPUs (Intel Xeon).", "r²SCAN relaxation, 2 runs (8 atoms): 9 s (64 k-points, 6 steps) and 14 s (200 k-points, 4 steps) on 4 vCPUs (Intel Xeon).", "r²SCAN single point with band energies, 2 runs (8 atoms, 64 k-points): 10 s (bands at 51 k-points) and 10 s (bands at 36 k-points) on 4 vCPUs (Intel Xeon).", "r²SCAN+SOC single point with band energies (8 atoms, 49 k-points, bands at 9 k-points): 16 s on 4 vCPUs (Intel Xeon).", "Together these used 5.7 vCPU-minutes."]}}